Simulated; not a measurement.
{"formula": "InGaCr2O6", "space_group": "R3", "property": "magnetic ordering temperature, exchange couplings and magnons", "method": {"name": "r²SCAN+U (U = 1 eV on Cr) fit to collinear orders' energies, with a classical Monte Carlo", "program": "The DFT code and UppASD 6.0.2", "known_error": "On oxides and fluorides with a U it was mostly too low, and came within a quarter of the measured ordering temperature for 7 of 9 in our first test but only 1 of 11 in a second, where it gave 0.1 to 2 times the measured one, and it was far too high for a ferromagnetic iodide."}, "notes": ["The couplings are from the energies of collinear orders, with the relaxed crystal held. 17 runs were made, in cells of up to 20 atoms. The k-meshes have 49 to 98 points.", "The Curie–Weiss temperature is much rougher than an ordering temperature, and can have the wrong sign where couplings compete.", "A coupling's neighbours are the number of such pairs that an atom of its first site has, on average.", "With the same couplings, quantum spins S would have mean-field and Curie–Weiss temperatures (S + 1)/S times as large as these classical ones.", "With a U the couplings and magnons may still be too strong. Classical spins order too low, which can hide that in the temperature.", "An element's sites are numbered as they come in the structure.", "The remaining notes are on the crystal's structure and ground state.", "In our tests on oxides, the gap in r²SCAN with a U missed measured ones by 0.5 eV on average, and was about as often too wide as too narrow.", "r²SCAN+U can choose the wrong magnetic order, or give one to a crystal that really has none."], "values": {"curie_temperature_K": 35, "mean_field_temperature_K": 52, "curie_weiss_temperature_K": 52, "model_keeps_the_order": true, "magnon_bandwidth_meV": 20, "spin_wave_stiffness_meV_Å2": 18, "exchange_stiffness_pJ_per_m": 0.41, "mean_spins_with_what_they_induce_μB": {"Cr1": 3.0, "Cr2": 3.0}, "chief_couplings": [{"pair": "Cr1–Cr2", "distance_Å": 3.71, "neighbours": 3, "J_meV": 3.14}, {"pair": "Cr1–Cr2", "distance_Å": 3.77, "neighbours": 3, "J_meV": 1.88}, {"pair": "Cr1–Cr2", "distance_Å": 6.33, "neighbours": 3, "J_meV": -0.03}, {"pair": "Cr1–Cr2", "distance_Å": 6.36, "neighbours": 3, "J_meV": -0.06}, {"pair": "Cr1–Cr1", "distance_Å": 5.13, "neighbours": 6, "J_meV": -0.15}, {"pair": "Cr1–Cr1", "distance_Å": 5.44, "neighbours": 6, "J_meV": -0.16}, {"pair": "Cr1–Cr1", "distance_Å": 7.48, "neighbours": 6, "J_meV": 0.05}, {"pair": "Cr2–Cr2", "distance_Å": 5.13, "neighbours": 6, "J_meV": -0.23}, {"pair": "Cr2–Cr2", "distance_Å": 7.48, "neighbours": 6, "J_meV": 0.04}]}, "structure": {"cell": {"a": 5.128, "c": 13.698}, "sites": [["In", "3a", 0, 0, 0], ["Ga", "3a", 0, 0, 0.4921], ["Cr", "3a", 0, 0, 0.2863], ["Cr", "3a", 0, 0, 0.7895], ["O", "9b", 0.0066, 0.3151, 0.8813], ["O", "9b", 0.0314, 0.7266, 0.3865]], "relaxed_in": "r²SCAN+U (U = 1 eV on Cr)", "starting_structure": "a calculated one from the Alexandria database"}, "ground_state": {"method": "r²SCAN+U", "program": "dft", "energy_above_hull_meV_per_atom": 45, "magnetic_order": "ferromagnetic"}, "notes_on_the_results": {"notes": ["They are fitted to E = −Σ J e·e over pairs of unit vectors, so a positive J favours parallel spins. There are 10 couplings, out to 7.5 Å, which take in those of longer bonds. Of the couplings, 1 is too small to tell from none, and taken as none. The fit has no separate term for 2 bonds within that reach, the shortest at 6.80 Å, so their couplings are either missing or taken in by others. The fit misses the energies by 0.02 meV per spin, where those energies span 15 meV per spin.", "All of one atom's couplings add up to: Cr1 +13.2, Cr2 +13.6 meV.", "In the model this order is stable against every small turn, so no spiral, canting or other order lies lower.", "The magnons are from linear spin-wave theory without anisotropy. Their stiffness is the geometric mean of three principal values that run from 16 to 22 meV Å²."]}, "run_times": {"this_property": ["r²SCAN+U single point, 7 runs (spin-polarised): from 10 s (10 atoms, 98 k-points) to 19 s (20 atoms, 49 k-points) on 4 vCPUs (AMD EPYC), summing to 1.7 min.", "r²SCAN+U single point, 10 runs (20 atoms, spin-polarised): from 11 s to 23 s (both of those: 54 k-points) on 16 vCPUs (AMD EPYC), summing to 2.6 min.", "UppASD, classical Heisenberg Monte Carlo temperature scan with the model's ground state and spin waves (2 spins and 27 couplings per cell, supercells of some thousands of spins): 27 s on 16 vCPUs (AMD EPYC).", "Together these used 56 vCPU-minutes."]}}